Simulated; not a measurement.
{"formula": "CaZn2As2", "space_group": "P-3m1", "property": "infrared spectrum", "method": {"name": "r²SCAN, from the harmonic vibrations at Γ and the Born charges", "program": "dft", "known_error": "In our tests of r²SCAN on 200 measured infrared and Raman lines of 41 crystals, half of the frequencies were within 1.6% and nine in ten within 7%, soft ones worst, but no intensity was compared with a measurement."}, "notes": ["By symmetry, the optical modes are 2A1g + 2Eg, seen in Raman spectra alone; and 2A2u + 2Eu, seen in infrared spectra alone.", "The lines are at their harmonic, transverse frequencies. Stability away from Γ wasn't calculated. Intensities are areas, averaged over directions and for a mole of the formula as it's written. A relative one has the largest as 100, and is null where symmetry forbids the line. Brackets give the direction of the field that is absorbed. Only the main shares of the kinetic energy are given. A line with no motion named may still stretch bonds."], "structure": {"cell": {"a": 4.146, "c": 6.988}, "sites": [["Ca", "1a", 0, 0, 0], ["Zn", "2d", "1/3", "2/3", 0.3692], ["As", "2d", "1/3", "2/3", 0.7404]], "relaxed_in": "r²SCAN", "starting_structure": "a measured one from the Crystallography Open Database"}, "values": {"infrared_active_lines": 4, "strongest_line_cm-1": 196, "its_intensity_km_per_mol": 997, "total_intensity_km_per_mol": 1659, "highest_polar_longitudinal_frequency_cm-1": 249, "lines": [{"frequency_cm-1": 70, "symmetry": "Eg", "relative_intensity": null, "raman_active": true, "kinetic_energy": "Zn 52%, As 48%"}, {"frequency_cm-1": 124, "symmetry": "A1g", "relative_intensity": null, "raman_active": true, "kinetic_energy": "Zn 94%"}, {"frequency_cm-1": 146, "symmetry": "Eu (⊥ c)", "relative_intensity": 2, "raman_active": false, "kinetic_energy": "Ca 73%, Zn 27%"}, {"frequency_cm-1": 163, "symmetry": "A2u (∥ c)", "relative_intensity": 57, "raman_active": false, "kinetic_energy": "As 53%, Zn 31%, Ca 16%", "motion": "stretches Zn–As"}, {"frequency_cm-1": 188, "symmetry": "A1g", "relative_intensity": null, "raman_active": true, "kinetic_energy": "As 94%"}, {"frequency_cm-1": 196, "symmetry": "Eu (⊥ c)", "relative_intensity": 100, "raman_active": false, "kinetic_energy": "As 53%, Zn 32%", "motion": "stretches Zn–As"}, {"frequency_cm-1": 200, "symmetry": "Eg", "relative_intensity": null, "raman_active": true, "kinetic_energy": "As 52%, Zn 48%", "motion": "stretches Zn–As"}, {"frequency_cm-1": 217, "symmetry": "A2u (∥ c)", "relative_intensity": 8, "raman_active": false, "kinetic_energy": "Ca 72%, Zn 28%"}]}, "ground_state": {"method": "r²SCAN", "program": "dft", "energy_above_hull_meV_per_atom": 0, "magnetic_order": "none"}, "notes_on_the_results": {"notes": ["The Born charges, as means over directions and each element's atoms, are 2.66 for Ca, 1.87 for Zn and −3.20 for As.", "The remaining notes are on the crystal's structure and ground state.", "At its size, the gap in r²SCAN is typically 20 to 40% too narrow, by our tests, and can be under half the real one."]}, "run_times": {"this_property": ["r²SCAN DFPT Γ-point phonons, permittivity and Born charges with their ground state (5 atoms, 243 k-points, 864-point k-mesh for the field's response in a reduced basis): 2.1 min on 16 vCPUs (Intel Xeon)."]}}